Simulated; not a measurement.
{"formula": "Rb2LiPbF6", "space_group": "R-3m", "property": "spin–orbit splittings at the band edges", "method": {"name": "r²SCAN with spin–orbit coupling", "program": "dft", "known_error": "In our tests on 11 semiconductors with no atom heavier than tellurium, r²SCAN's split-off energies were typically 5% under the measured ones (in Carrier and Wei, arXiv:cond-mat/0403409), while its gaps are usually too narrow, and its spin splittings have had only one test against measurement (Sakano et al., arXiv:1205.3005)."}, "notes": ["The bands, and so the gap, were made self-consistent with spin–orbit coupling, with no atom moved.", "The crystal has an inversion, which with time reversal keeps every level twofold, so no band's spins are split.", "Coordinates of k are in the reciprocal axes of the conventional cell.", "The remaining notes are on the crystal's structure and ground state.", "The gap of a halide in r²SCAN is typically 25 to 35% too narrow, by our tests."], "structure": {"cell": {"a": 6.143, "c": 32.474}, "sites": [["Rb", "6c", 0, 0, 0.1188], ["Rb", "6c", 0, 0, 0.2728], ["Li", "6c", 0, 0, 0.3937], ["Pb", "3a", 0, 0, 0], ["Pb", "3b", 0, 0, 0.5], ["F", "18h", 0.1638, 0.8362, 0.6168], ["F", "18h", 0.1607, 0.8393, 0.4638]], "relaxed_in": "r²SCAN", "starting_structure": "a calculated one from the Open Quantum Materials Database"}, "values": {"r²SCAN_gap_without_the_coupling_eV": 1.71, "r²SCAN_gap_with_the_coupling_eV": 1.71, "valence_top_at": "near k = (0.33, 0.33, 0)", "conduction_bottom_at": "zone-boundary point k = (0, 0, 1.5)", "valence_spin_splitting_meV": 0, "valence_spin_splitting_coefficient_α_eV_Å": 0, "conduction_spin_splitting_meV": 0, "conduction_spin_splitting_coefficient_α_eV_Å": 0}, "ground_state": {"method": "r²SCAN", "program": "dft", "energy_above_hull_meV_per_atom": 43, "magnetic_order": "none"}, "notes_on_the_results": {"notes": ["Without the coupling, neither edge is a threefold level that lies clear of the other bands, so no split-off energy is given."]}, "run_times": {"this_property": ["r²SCAN+SOC single point with band energies (20 atoms, 32 k-points, with a search for the band edges over many further k-points): 17 s on 16 vCPUs (Intel Xeon)."]}}